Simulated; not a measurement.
{"property": "core-level binding energies and their shifts (XPS)", "surface": "bare α-Al₂O₃(0001)", "species": "SiCl4 (silicon tetrachloride), adsorbed whole. 1 of its Cl is bonded to 1 Al of the surface.", "structure_from": "r²SCAN+rVV10 in our DFT code relaxed it, after a search with a learned potential. It's the lowest structure found in which the adsorbate stays whole, but the search also met a lower product of a reaction. In that functional it lies at -0.71 eV from the clean slab and the free adsorbate.", "series": ["Core levels after adsorption of the chlorosilanes on bare α-Al₂O₃(0001), changing the number of Cl", "Core levels after adsorption of the methylchlorosilanes on bare α-Al₂O₃(0001), changing the number of Cl", "Core levels after adsorption of the compounds SiX4 on bare α-Al₂O₃(0001), changing the ligands", "Core levels after adsorption of the compounds MCl4 on bare α-Al₂O₃(0001), changing the central atom M", "Core levels after adsorption of SiCl4 on bare oxides, changing the oxide", "Core levels after adsorption of SiCl4 on bare Al₂O₃, changing its form and face", "Core levels after adsorption of SiCl4 on α-Al₂O₃(0001), changing how the surface is ended"], "slab": "The slab was cut from the bulk crystal, with 4 Al–O₃–Al layers, of which the lowest is held. Its back is bare and relaxed. Here its cell has 56 Al, 84 O, Si and 4 Cl in all, on 1.37 nm², which makes 0.73 of the added species per nm².", "definition": "A binding energy is the energy that takes one electron out of that atom's core shell, with the other electrons relaxed and the nuclei held, as in the main line of an X-ray photoelectron spectrum (XPS). It counts from the clean face's vacuum level, with the substrate's own lines held where they are on the clean face, as spectra are aligned in practice. A measured spectrum counts from the sample's Fermi level, and so lies several eV lower, so it's the distances between the lines here, the substrate's included, that compare with one. A shift is this line less the other, so that a positive one is a higher binding energy. Its initial-state part is the change in the depth of the shell's Kohn–Sham level without a hole, and its final-state part is the rest, which is negative where the hole is better screened. Satellites, multiplets and vibrations are left out.", "method": "Plane-wave PAW DFT in VASP 6.6.1, in r²SCAN, HSE06 and PBEsol, all on that one structure, with a cutoff of 450 eV, real-space projectors, Gaussian smearing of 0.05 eV, the Γ point, and the Coulomb kernel cut off across the vacuum. The PAW files are Al_GW, O, Si_GW and Cl_GW. Each energy is the difference of two self-consistent total energies, with and without the hole (ΔSCF). The hole is spherical and has no spin, and the rest of the core is frozen. The runs have no spin. The electron leaves the slab. Our own classical correction turns the thin slab, with a hole in every cell, into a thick solid with one hole. It treats the hole as a charge in a layered dielectric (after Komsa and Pasquarello, Phys. Rev. Lett. 110, 095505, 2013), whose permittivity is the slab's own answer to a field in r²SCAN. With a hole the bands' fillings are held, with few or no empty bands, so VASP's warnings of too few bands and of their order are expected. The energy is minimised until a step gains under 3 meV, or for at most 16 steps (twice, if those still gain over 30), in PBEsol from the ground state's orbitals, and then in each other functional from the last one's. That aims at the state which grows out of the ground state, though where the hole pulls an empty level down, electrons can drift into it. Charges are Bader's, from critic2, and count the hole's own. They're only a rough guide to a shift, since a hole makes its atom's basin swell, and the border between two atoms of one element moves easily. So a species' gain of Bader electrons overstates what the hole draws from the slab, most of all where its atom is bonded to the surface. A bond here is a distance within about 0.4 Å of the sum of two covalent radii.", "scale": "The calculation gives only differences, so each functional is made to match one measured line of each element, which no shift depends on: Si 2p3/2 at 107.1 eV in SiH4 gas (our estimate from the 107.3 eV that Ozaki et al., 2016 give for Si 2p, which we take for the doublet's centre); Cl 2p3/2 at 207.39 eV in HCl gas (as given by Beach, 1985); Al 2p3/2 at 72.7 eV from the Fermi level in aluminium (as given by Preobrajenski et al., 2021), with HSE06 made to match r²SCAN on AlCl3 gas instead; O 1s at 539.9 eV in H2O gas (as given by Ozaki et al., 2016). ", "known_errors": "Our lab check was on OH, water and small molecules on oxides, half of them on TiO₂. r²SCAN missed 14 measured shifts between two lines of one element in one sample by 0.30 eV on average, or 11% of their mean size (HSE06 by 0.31 eV and PBEsol by 0.29 eV), and by 1.1 at most, and had the right sign in 14 of the 14 of 0.2 eV or more. It missed 4 distances between lines of unlike elements by 0.34 eV on average, or 0.16% (HSE06 by 0.26 eV and PBEsol by 0.53 eV), and by 0.5 at most. That met our own marks. It had no case like this one, with such a species on this sort of substrate, so these values' errors may be larger. The scale of Al is set in a metallic crystal, and carries over to other materials less well. On such scales r²SCAN's binding energies of gases were off from measurements by -0.1 to +0.1 eV for Sn, -1.2 to -0.3 eV for Ti, -1.1 to -0.3 eV for Cr, +0.3 to +0.4 eV for Fe and +0.2 to +0.9 eV for Co (at most 0.3%), and no other element was tested. A distance between such a line and another element's has that error too, and shifts between like compounds should be surer. On the molecules by which we chose the PAW files, r²SCAN's shifts differed on average from those of all-electron PySCF, whose whole core relaxes, by 0.18 eV for Si (7%; 6 molecules; 0.11 eV in the final-state part alone), 0.09 eV for Cl (3%; 7 molecules; 0.03 eV in the final-state part alone), 0.15 eV for Al (6%; 6 molecules; 0.09 eV in the final-state part alone) and 0.03 eV for O (2%; 8 molecules; 0.05 eV in the final-state part alone). In tests on a few insulators and semiconductors, a line moved by 0.03 eV on average and 0.16 at most with the holes twice as far apart, at the same coverage (21 holes, in PBEsol); by 0.03 eV on average and 0.10 at most with a thicker slab (9 holes, in PBEsol); by 0.01 eV on average and 0.08 at most with a finer k-mesh (15 holes, in PBEsol); by 0.03 eV on average and 0.13 at most with a cutoff of 600 eV and exact projectors (9 holes, in r²SCAN). Between our thin slabs of one compound, the distance of the substrate's own lines from each other varies by up to about 0.4 eV (0.7 in SrTiO₃). No shift of a surface species from a free molecule was checked against measurements, and such a one also has the error of the face's vacuum level. The lines are for this coverage, and include the field of the species in the other cells. In three PBEsol tests outside metals, a quarter of the coverage moved a line by 0.14 to 0.37 eV, or 14 to 27% of the species' change to the vacuum level. A line also depends on its structure: bonds 0.02 Å shorter moved one molecule's Hf 4f by 0.22 eV.", "substrate": {"about": "Its own lines are of a hole on one atom near the clean slab's middle, which is only 3 Å under its outermost atoms, moved by their initial-state shifts to the mean of that element's atoms there.", "binding_energy_eV": {"Al 2p3/2": {"r²SCAN": 78.69, "HSE06": 78.57, "PBEsol": 78.47}, "O 1s": {"r²SCAN": 535.34, "HSE06": 535.24, "PBEsol": 535.46}}, "electronic_permittivity_in_the_slab's_middle_in_r²SCAN": 3.2, "change_of_the_vacuum_level_from_the_clean_face's_in_r²SCAN_eV": -0.37}, "lines": [{"line": "Si 2p3/2", "atom": "Si1", "which_is": "Si in SiCl4, bonded to 4 Cl", "atoms_like_it_with_itself": 1, "bond_lengths_ang": {"Cl": [2.0, 2.0, 2.02, 2.09]}, "height_over_the_clean_face's_outermost_heavy_atom_ang": 3.5, "binding_energy_eV": {"r²SCAN": 109.88, "HSE06": 110.0, "PBEsol": 109.58}, "shifts": [{"from": "free SiCl4's Si bonded to 4 Cl", "eV": {"r²SCAN": -0.32, "HSE06": -0.28, "PBEsol": -0.4}, "initial-state_part_in_r²SCAN_eV": 0.63, "final-state_part_in_r²SCAN_eV": -0.95}], "in_r²SCAN": {"bader_charge_without_and_with_the_hole_e": [2.9, 2.31], "species'_gain_of_bader_electrons_with_the_hole": 0.15, "correction_for_the_hole's_images_already_included_eV": 2.68}}, {"line": "Cl 2p3/2", "atom": "Cl2", "which_is": "Cl in SiCl4, bonded to Si, and to Al of the surface", "atoms_like_it_with_itself": 1, "bond_lengths_ang": {"Si": [2.09], "surface Al": [2.48]}, "height_over_the_clean_face's_outermost_heavy_atom_ang": 2.7, "binding_energy_eV": {"r²SCAN": 206.79, "HSE06": 206.79, "PBEsol": 206.68}, "shifts": [{"from": "free SiCl4's Cl bonded to Si", "eV": {"r²SCAN": 0.07, "HSE06": 0.07, "PBEsol": -0.01}, "initial-state_part_in_r²SCAN_eV": 1.14, "final-state_part_in_r²SCAN_eV": -1.07}], "in_r²SCAN": {"bader_charge_without_and_with_the_hole_e": [-0.75, -0.02], "species'_gain_of_bader_electrons_with_the_hole": 0.1, "correction_for_the_hole's_images_already_included_eV": 2.62}}, {"line": "Cl 2p3/2", "atom": "Cl3", "which_is": "Cl in SiCl4, bonded to Si", "atoms_like_it_with_itself": 3, "bond_lengths_ang": {"Si": [2.0]}, "height_over_the_clean_face's_outermost_heavy_atom_ang": 2.9, "binding_energy_eV": {"r²SCAN": 206.32, "HSE06": 206.31, "PBEsol": 206.24}, "shifts": [{"from": "free SiCl4's Cl bonded to Si", "eV": {"r²SCAN": -0.4, "HSE06": -0.41, "PBEsol": -0.46}, "initial-state_part_in_r²SCAN_eV": 0.5, "final-state_part_in_r²SCAN_eV": -0.9}], "in_r²SCAN": {"bader_charge_without_and_with_the_hole_e": [-0.71, 0.03], "species'_gain_of_bader_electrons_with_the_hole": 0.07, "range_of_the_like_atoms'_initial-state_shifts_from_this_one_eV": [-0.02, 0.07], "correction_for_the_hole's_images_already_included_eV": 2.66}}, {"line": "Al 2p3/2", "atom": "Al4", "which_is": "surface Al bonded to 3 O, and to Cl of the species", "atoms_like_it_with_itself": 1, "bond_lengths_ang": {"O": [1.7, 1.7, 1.7], "species Cl": [2.48]}, "height_over_the_clean_face's_outermost_heavy_atom_ang": 0.2, "binding_energy_eV": {"r²SCAN": 78.81, "HSE06": 78.76, "PBEsol": 78.66}, "shifts": [{"from": "the substrate's own line", "eV": {"r²SCAN": 0.12, "HSE06": 0.19, "PBEsol": 0.19}, "initial-state_part_in_r²SCAN_eV": -0.19, "final-state_part_in_r²SCAN_eV": 0.31}], "in_r²SCAN": {"bader_charge_without_and_with_the_hole_e": [2.46, 2.88], "correction_for_the_hole's_images_already_included_eV": 2.32}}], "agreement_of_the_functionals": {"shifts_whose_sign_they_agree_on": 3, "shifts_whose_sign_they_disagree_on": 0, "other_shifts_within_0.1_eV_of_zero_in_one_or_more": 1, "their_mean_span": "0.08 eV, or 37% of the shifts' mean size"}, "clean_face's_top_atoms'_binding_energies_in_r²SCAN_eV": ["Al bonded to 3 O, 0.0 Å deep: 79.04", "Al bonded to 6 O, 1.0 Å deep: 78.19", "Al bonded to 6 O, 1.3 Å deep: 78.65"], "structure": {"about": "In Å, with z along the outward normal. The atoms with lines are numbered, and the rest of the species and the slab's nearest atoms follow.", "cell_ang": [[12.576, 0.0, 0.0], [-6.288, 10.891, 0.0], [0.0, 0.0, 23.0]], "atoms": ["Si1 0.00 0.00 0.00", "Cl2 1.83 -0.61 -0.81", "Cl3 -0.41 1.86 -0.61", "Al4 1.70 -0.54 -3.28", "Cl -1.43 -1.28 -0.56", "Cl 0.29 -0.06 2.00", "O 3.26 -1.13 -3.63", "O 1.42 1.10 -3.63", "O 0.41 -1.60 -3.63", "Al 0.81 -3.12 -4.49", "O 1.91 -2.17 -5.78", "O 3.00 0.46 -5.78", "Al -0.09 1.52 -4.49", "Al 4.38 -0.03 -4.49", "O 0.18 0.09 -5.78", "O 2.32 -3.55 -3.61", "O -1.21 0.42 -3.61", "O 3.99 1.50 -3.61", "Al 3.49 -2.61 -4.77", "Al 2.59 2.03 -4.77", "Al -0.98 -1.06 -4.77", "O -2.17 -2.00 -3.63", "O -0.49 3.05 -3.63", "Al 1.70 -0.54 -6.64"]}, "run_times": ["the ground state of a slab in VASP, in PBEsol and then r²SCAN and then HSE06, with its answer to a field (145 atoms): 1,858 s on 16 vCPUs (AMD EPYC).", "a core hole of a slab in VASP, in PBEsol and then r²SCAN and then HSE06, 4 runs (145 atoms): 814 to 1,453 s each on 16 vCPUs (AMD EPYC, Intel Xeon)."]}